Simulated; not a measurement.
{"formula": "K2ZrSi3O9", "space_group": "P6_3/m", "property": "refractive index and optical absorption", "method": {"name": "r²SCAN by independent particles, moved to HSE06's gap, without excitons, local fields, phonons or spin–orbit coupling", "program": "dft", "known_error": "In our tests on 54 crystals with direct gaps over 1.2 eV, it missed the refractive index measured below the gap by 3% on average, while Abbe numbers were about a quarter too high, and absorption near the edge was often only half the measured."}, "notes": ["The onsets share the error of HSE06's gap. In our tests on 19 crystals other than halides to which it gave over 6 eV, HSE06 missed the measured gap, mostly an edge of absorption, by 0.65 eV on average, and was usually too narrow.", "The remaining notes are on the crystal's structure and ground state.", "The gap in r²SCAN is typically 20 to 30% too narrow, by our tests."], "values": {"refractive_index_at_long_wavelengths": 1.63, "electronic_permittivity": 2.65, "refractive_index_at_589_nm": 1.64, "refractive_index_at_589_nm_by_polarisation": {"across c": 1.63, "along c": 1.66}, "birefringence_at_long_wavelengths": 0.025, "birefringence_at_589_nm": 0.027, "abbe_number": 59, "onset_of_direct_absorption_at_1_per_μm_eV": 6.95, "onset_above_band_gap_eV": 0.27, "onset_of_direct_absorption_at_10_per_μm_eV": 7.1, "direct_absorption_at_589_nm_per_μm": 0, "efficiency_of_an_ideal_solar_cell_0.5_μm_thick_by_direct_absorption_percent": 0.0}, "measured": ["Measured: refractive index 1.655 (wadeite, at 589 nm, along c).", "Measured: refractive index 1.625 (wadeite, at 589 nm, in the basal plane).", "Measured: refractive index 1.627 (wadeite, single crystal, at 589 nm, in the basal plane, natural mineral, minor Ti and Na).", "Measured on K2ZrSi3O9 (wadeite, P-6): size of the birefringence 0.03 (at 589 nm)."], "structure": {"cell": {"a": 6.927, "c": 10.242}, "sites": [["K", "4f", "1/3", "2/3", 0.0547], ["Zr", "2b", 0, 0, 0], ["Si", "6h", 0.3859, 0.1241, 0.25], ["O", "6h", 0.4841, 0.3949, 0.25], ["O", "12i", 0.0161, 0.7611, 0.6167]], "relaxed_in": "r²SCAN", "starting_structure": "a measured one from the Crystallography Open Database"}, "ground_state": {"method": "r²SCAN", "program": "dft", "energy_above_hull_meV_per_atom": 0, "magnetic_order": "none"}, "notes_on_the_results": {"notes": ["Every transition is moved up by 1.06 eV, which makes the least direct gap 6.85 eV, as in HSE06. The band gap in HSE06 is 6.68 eV, and without phonons nothing is absorbed between the two.", "The transition across r²SCAN's least direct gap, at Γ, is forbidden or nearly so: its Kane energy 2|p|²/m is under 0.01 eV. The first transition at that point whose mean Kane energy is 1 eV or more lies 0.28 eV higher.", "Some polarisation reaches 1 per μm at 6.93 eV, and at 7.03 eV all of them do, a spread of 0.10 eV. By axis, it is first reached at 7.03 eV across c and 6.93 eV along c.", "Up to 14 eV, the mean ε₂, smoothed, has peaks of 2.2 at 7.9 eV and 3.2 at 11.0 eV."]}, "run_times": {"this_property": ["HSE06 single point with band energies (30 atoms, 18 k-points, bands at 2 k-points): 31 s on 16 vCPUs (AMD EPYC).", "r²SCAN single point with independent-particle optics, 2 runs (30 atoms, 48 k-points): 26 s (1 k-point for the optics, 72 empty bands) and 9.9 min (107 empty bands) on 4 vCPUs (AMD EPYC).", "Together these used 50 vCPU-minutes."]}}